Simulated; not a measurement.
{"formula": "BaMg2GeSi", "space_group": "I4mm", "property": "optical response and colour of a metal", "method": {"name": "r²SCAN", "program": "dft", "known_error": "In our tests on 21 metals, its reflectance near 633 nm missed the measured one by 4 percentage points in the median, but by 19 to 28 in copper, TiN and AuAl₂, and in an earlier test by 38 in VN."}, "notes": ["The spectrum is that of independent particles, without local fields or spin–orbit coupling. The free electrons' damping isn't calculated, but taken as 0.1 eV. The transitions between bands are smeared by 0.1 eV, and their lifetimes, which would smooth peaks and dips, are left out.", "A reflectance is a flat surface's at normal incidence, and the colour is that of its mirror reflection in daylight. They and ε are means over polarisations. The film is free-standing and has that mean ε, and the sunlight is AM1.5G. The sphere is far smaller than the wavelength, and a value for a range is a mean over photon energy.", "The lowest plasmon is taken as the first energy at which ε₁ rises through zero with an ε₂ under 2, or under 5 if that zero is sharp. The strongest peak of energy loss can lie far higher. Over 8 eV ε₁ often grazes zero, so the plasmon can be many eV wide, and another zero could have counted. Its energy hasn't been tested against measurement."], "values": {"unscreened_plasma_energy_of_free_electrons_eV": 1.94, "least_unscreened_plasma_energy_over_polarisations_eV": 1.8, "polarisation_of_plasmon_and_onset": "none, as they are those of the mean ε", "lowest_plasmon_eV": 12.14, "interband_onset_eV": null, "reflectance_percent": {"450 nm": 49, "550 nm": 47, "633 nm": 48, "650 nm": 48}, "permittivity_at_633_nm": {"ε1": 13, "ε2": 18}, "interband_ε2": {"0.5 eV": 9.1, "0.75 eV": 9.8, "1 eV": 8.8, "1.25 eV": 16, "1.5 eV": 15, "2 eV": 18, "3 eV": 19, "5 eV": 6.9}, "colour_CIELAB": {"L*": 74, "a*": 1, "b*": -1, "C*": 2}, "sunlight_absorbed_by_an_opaque_piece_percent": 55, "daylight_through_a_10_nm_film_percent": 23, "width_of_hyperbolic_range_eV": 0.0, "absorption_of_a_small_sphere_in_water_um2_per_um3": {"400 to 700 nm": 11, "700 to 1350 nm": 3.0}, "mean_interband_ε2_from_800_to_2500_nm": 12}, "structure": {"cell": {"a": 4.661, "c": 11.166}, "sites": [["Ba", "2a", 0, 0, 0], ["Mg", "4b", 0, 0.5, 0.2495], ["Ge", "2a", 0, 0, 0.3868], ["Si", "2a", 0, 0, 0.6151]], "relaxed_in": "r²SCAN", "starting_structure": "a calculated one from the Open Quantum Materials Database"}, "ground_state": {"method": "r²SCAN", "program": "dft", "energy_above_hull_meV_per_atom": 3, "magnetic_order": "none"}, "notes_on_the_results": {"notes": ["The free electrons' plasma energy is 1.94 eV (2.0 across c and 1.8 along c). The mean ε₁ first rises through zero at 0.42 eV, but with an ε₂ of 14 that is too damped to count as a plasmon. The lowest zero that is sharp, or has little loss, is the plasmon at 12.14 eV.", "Up to 8 eV, the mean ε₂ of the transitions between bands has local peaks of 16 at 1.4 eV and 19 at 2.9 eV. It is already over 1 at 0.3 eV, the lowest energy that is looked at, so no onset is given. A clear window, in which it stays under 1 just above the plasmon, is looked for only where the plasmon lies under 5 eV.", "The absorption of a small sphere of it in water has no strong, clear peak between 0.5 and 5 eV, but rises to 74 μm² per μm³ by 5 eV. The sphere's plasmon needs ε₁ near −3.5 and a small ε₂.", "From 3.47 eV to 4.23 eV, ε₁ is negative for one polarisation and positive for another, and that is the widest of several such stretches. But to count as hyperbolic it has to be larger in size than ε₂ in both, and no such range is 0.05 eV wide. Within that stretch it comes nearest at 3.72 eV, where ε is 1.1 + 11i across c and −7.2 + 17i along c."]}, "run_times": {"this_property": ["r²SCAN single point with independent-particle optics (5 atoms, 512 k-points, 40 empty bands, k·p interpolation between the k-points): 3.1 min on 4 vCPUs (AMD EPYC)."]}}